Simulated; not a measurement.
{"formula": "SrTeBr6", "space_group": "C2/m", "property": "orbital make-up of the electronic states", "method": {"name": "r²SCAN+rVV10, with Löwdin's projections of the states", "program": "our DFT code", "known_error": "In our tests on 61 crystals, our DFT code and VASP agreed within 0.05 eV on a centre and 1 point on a share nine times in ten, but another choice of orbitals often changes a share by 10 to 60% of itself, and typically moves a centre by 0.1 eV, or by 0.3 for an early metal's d and 0.7 for a metal's p."}, "notes": ["Our DFT code projects the states on free atoms' orbitals, made orthogonal by Löwdin's method, and our own script averages over energy, so counts and shares are approximate.", "A shell's centre is the mean energy of the middle 80% of its filled states, over all its element's atoms, and its marks are the means around their 10% and 90% points. Its count includes its share of the bonds, so a formally empty shell has one too.", "Energies are from the valence-band top, and states are counted down to −17 eV. A shell may have gaps between its marks, so its centre is a mean and needn't be a level. Weight in a distant band can pull a mark far out, and the centre too.", "The shares of the highest filled and the lowest empty state are means over any states that are degenerate with them. Those within 0.3 eV can differ, since a flatter band nearby can outweigh that state.", "The rest of the states lies in shells that aren't named, such as most elements' outer s, or in no orbital, as between the atoms. Most metals' empty p shells aren't projected on, so their neighbours' counts and shares take in part of that weight.", "The empty d shell of Sr is projected on for the shares, and not for the counts.", "The d shell of Sr is wide enough to take in part of the neighbours' states, so its weight in the filled states can be too high.", "These states are calculated without spin–orbit coupling, which would split Br 4p and Te 5p.", "The remaining notes are on the crystal's structure and ground state.", "The gap of a halide in r²SCAN+rVV10 is typically 25 to 35% too narrow, by our tests.", "With spin–orbit coupling a gap in r²SCAN+rVV10 is usually too narrow, so it needn't be nearer the real one than the gap without."], "structure": {"cell": {"a": 7.239, "b": 11.486, "c": 6.992, "beta": 106.82}, "sites": [["Sr", "2a", 0, 0, 0], ["Te", "2d", 0, 0.5, 0.5], ["Br", "4i", 0.2451, 0, 0.7144], ["Br", "8j", 0.2094, 0.3306, 0.7409]], "relaxed_in": "r²SCAN+rVV10", "starting_structure": "a calculated one from the Alexandria database"}, "values": {"filled_shells": {"Te 5s": {"electrons_per_atom": 2.0, "centre_eV": -10.78, "lower_mark_eV": -14.9, "upper_mark_eV": -1.9}, "Te 5p": {"electrons_per_atom": 2.8, "centre_eV": null, "lower_mark_eV": null, "upper_mark_eV": -4.1}, "Br 4p": {"electrons_per_atom": 5.5, "centre_eV": -1.4, "lower_mark_eV": -3.5, "upper_mark_eV": -0.4}}, "shares_within_0.3_eV_of_the_valence_band_top_percent": {"Br 4p": 86, "Te 5s": 10, "Sr 4d": 2, "the rest": 1}, "shares_within_0.3_eV_of_the_conduction_band_bottom_percent": {"Te 5p": 48, "Br 4p": 34, "Sr 4d": 6, "the rest": 12}, "shares_of_the_highest_filled_state_percent": {"Br 4p": 85, "Te 5s": 14, "the rest": 1}, "shares_of_the_lowest_empty_state_percent": {"Te 5p": 46, "Br 4p": 29, "Sr 4d": 8, "the rest": 17}}, "ground_state": {"method": "r²SCAN+rVV10", "program": "our DFT code", "energy_above_hull_meV_per_atom": 80, "magnetic_order": "none"}, "notes_on_the_results": {"notes": ["Part of Te 5p lies far down, among the s bands, which pull its lower mark down to −11.8 eV, and can pull its centre too, which comes out at −4.82 eV, so neither is given as a value."]}, "run_times": {"this_property": ["Our DFT code, r²SCAN+rVV10 single point with density of states, 2 runs (8 atoms, 100 k-points, 900-point k-mesh for the density of states): 29 s each on 16 vCPUs (Intel Xeon).", "Of these, the runs added for the analysis of the shells (methods run: r²SCAN+rVV10) used 7.7 vCPU-minutes.", "Of these, the runs added for the analysis of the band edges (methods run: r²SCAN+rVV10) used 7.7 vCPU-minutes.", "A calculation may also rest on runs that weren't added for it."]}}